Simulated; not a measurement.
{"formula": "NbPtSi", "space_group": "P-62m", "property": "relaxed structure and formation energy", "method": {"name": "r²SCAN", "program": "dft", "known_error": "On alloys and other crystals with few anions or none in our tests, it missed measured formation enthalpies by 0.05 eV per atom and volumes by 1.5% on average. Its competing phases and elements may have used any of our builds. Put on one zero, their energies agreed within 0.13 meV per atom in nine of ten, but about one magnetic run in fifty ended in another state."}, "notes": ["A learned potential took the relaxation's first steps, and DFT finished it. No distortion of lower symmetry was looked for, except any that an order of spins or orbitals brings, so the crystal may be unstable against one.", "The values with spin–orbit coupling rest on a further run, with no atom moved. All the others leave it out.", "The hull is built from a list of measured and predicted phases of these elements, in the same method. Most of those were relaxed by a learned potential and then loosely by DFT, which in a few left the potential's cell as it was.", "In our tests the cohesive energies of 22 transition metals missed by 0.4 eV per atom on average, and a compound carries its elements' errors in proportion.", "The states at the Fermi level are averaged over about 0.1 eV.", "A label such as Si1 counts that element's sites, in the structure's order.", "The formation energy is relative to bcc Nb, fcc Pt and diamond Si.", "This is the lowest state found from eight collinear starts."], "values": {"formation_energy_eV_per_atom": -0.811, "energy_above_hull_meV_per_atom": 50, "cohesive_energy_eV_per_atom": 6.4, "band_gap_eV": 0.0, "states_at_fermi_level_per_eV_per_atom": 0.59, "unenhanced_sommerfeld_coefficient_mJ_per_K2_per_mol_of_atoms": 1.39, "density_g_per_cm3": 11.49, "volume_Å3_per_atom": 15.23, "magnetic_order": "none", "formation_energy_with_spin_orbit_eV_per_atom": -0.804, "band_gap_with_spin_orbit_eV": 0.0, "states_at_fermi_level_with_spin_orbit_per_eV_per_atom": 0.62, "dimensions_of_bonding": 3, "is_polar": false, "nearest_neighbours_Å": {"Pt–Si": 2.39, "Nb–Si": 2.61}, "neighbours": {"Nb": "5 Si (1 at 2.61 and 4 at 2.74 Å), 6 Pt (2 at 2.86 and 4 at 3.00 Å) and 4 Nb at 3.36 Å", "Pt": "4 Si (2 at 2.39 and 2 at 2.56 Å), 6 Nb (2 at 2.86 and 4 at 3.00 Å) and 2 Pt at 2.91 Å [distorted cuboctahedron]", "Si1": "6 Pt at 2.56 Å and 3 Nb at 2.61 Å", "Si2": "3 Pt at 2.39 Å and 6 Nb at 2.74 Å"}, "shortest_distances_of_other_pairs_Å": {"Si–Si": 3.7}, "lowest_mixture_of_other_formulas": [{"formula": "Nb5Si3", "space_group": "I4/mcm", "share_of_atoms": 0.5, "formation_energy_eV_per_atom": -0.738, "structure_is_from": "the Materials Project"}, {"formula": "Pt2Si", "space_group": "I4/mmm", "share_of_atoms": 0.438, "formation_energy_eV_per_atom": -0.769, "structure_is_from": "the Materials Project"}, {"formula": "NbPt2", "space_group": "Immm", "share_of_atoms": 0.062, "formation_energy_eV_per_atom": -0.77, "structure_is_from": "the Materials Project"}], "energy_above_that_mixture_meV_per_atom": -58}, "measured": ["Measured on NbSiPt (Pnma): volume 15.00 Å³/atom (diffraction)."], "structure": {"cell": {"a": 6.4, "c": 3.864}, "sites": [["Nb", "3f", 0.4077, 0, 0], ["Pt", "3g", 0.7376, 0, 0.5], ["Si", "1a", 0, 0, 0], ["Si", "2d", "1/3", "2/3", 0.5]], "relaxed_in": "r²SCAN", "before_relaxation": {"source": "a calculated one from the Open Quantum Materials Database", "space_group": "P-62m", "cell": {"a": 6.439, "c": 3.884}, "sites": [["Nb", "3f", 0.4084, 0, 0], ["Pt", "3g", 0.7382, 0, 0.5], ["Si", "1a", 0, 0, 0], ["Si", "2d", "1/3", "2/3", 0.5]]}}, "notes_on_the_results": {"notes": ["The crystal lies 50 meV per atom above another structure of this formula, a measured one (COD 1522281) in space group Pnma. That structure has a formation energy of −0.862 eV per atom and 15.2 Å³ per atom, and is listed with 12 atoms in its primitive cell. On its own mesh of k-points, that structure's gap is zero in r²SCAN."]}, "run_times": {"relaxation_and_ground_state": ["The learned potential PET-MAD, first guess at the structure, which DFT may not use (9 atoms): 9 s on 4 vCPUs (AMD EPYC).", "r²SCAN single point, 11 runs: from 12 s (9 atoms, 324 k-points, spin-polarised, light settings) to 87 s (9 atoms, 832 k-points, spin-polarised) on 4 vCPUs (Intel Xeon), summing to 7.0 min.", "r²SCAN single point, 3 runs (18 atoms, spin-polarised, light settings): from 10 s (162 k-points) to 36 s (180 k-points) on 16 vCPUs, summing to 59 s.", "r²SCAN relaxation (9 atoms, 360 k-points, 6 steps): 31 s on 4 vCPUs (Intel Xeon).", "r²SCAN single point with band energies (9 atoms, 360 k-points, bands at 144 k-points): 36 s on 4 vCPUs (Intel Xeon).", "r²SCAN single point with density of states (9 atoms, 200 k-points, 1,600-point k-mesh for the density of states): 29 s on 4 vCPUs (Intel Xeon).", "r²SCAN+SOC single point with density of states (9 atoms, 200 k-points, 1,600-point k-mesh for the density of states): 11 s on 16 vCPUs (AMD EPYC).", "Together these used 54 vCPU-minutes."]}}